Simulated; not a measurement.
{"formula": "ScRhSi3", "space_group": "Cmmm", "property": "optical response and colour of a metal", "method": {"name": "r²SCAN", "program": "dft", "known_error": "In our tests on 21 metals, its reflectance near 633 nm missed the measured one by 4 percentage points in the median, but by 19 to 28 in copper, TiN and AuAl₂, and in an earlier test by 38 in VN."}, "notes": ["The spectrum is that of independent particles, without local fields or spin–orbit coupling. The free electrons' damping isn't calculated, but taken as 0.1 eV. The transitions between bands are smeared by 0.1 eV, and their lifetimes, which would smooth peaks and dips, are left out.", "A reflectance is a flat surface's at normal incidence, and the colour is that of its mirror reflection in daylight. They and ε are means over polarisations. The film is free-standing and has that mean ε, and the sunlight is AM1.5G. The sphere is far smaller than the wavelength, and a value for a range is a mean over photon energy.", "The lowest plasmon is taken as the first energy at which ε₁ rises through zero with an ε₂ under 2, or under 5 if that zero is sharp. The strongest peak of energy loss can lie far higher. Over 8 eV ε₁ often grazes zero, so the plasmon can be many eV wide, and another zero could have counted. Its energy hasn't been tested against measurement."], "values": {"unscreened_plasma_energy_of_free_electrons_eV": 4.08, "least_unscreened_plasma_energy_over_polarisations_eV": 2.7, "polarisation_of_plasmon_and_onset": "along c", "lowest_plasmon_eV": 18.72, "interband_onset_eV": null, "reflectance_percent": {"450 nm": 46, "550 nm": 46, "633 nm": 45, "650 nm": 45}, "permittivity_at_633_nm": {"ε1": 5.9, "ε2": 15}, "interband_ε2": {"0.5 eV": 53, "0.75 eV": 32, "1 eV": 26, "1.25 eV": 17, "1.5 eV": 14, "2 eV": 14, "3 eV": 15, "5 eV": 11}, "colour_CIELAB": {"L*": 73, "a*": -1, "b*": -1, "C*": 1}, "sunlight_absorbed_by_an_opaque_piece_percent": 48, "daylight_through_a_10_nm_film_percent": 28, "width_of_hyperbolic_range_eV": 0.0, "absorption_of_a_small_sphere_in_water_um2_per_um3": {"400 to 700 nm": 13, "700 to 1350 nm": 7.2}, "mean_interband_ε2_from_800_to_2500_nm": 26}, "structure": {"cell": {"a": 3.936, "b": 21.507, "c": 3.898}, "sites": [["Sc", "4i", 0, 0.1726, 0], ["Rh", "4j", 0, 0.3874, 0.5], ["Si", "4i", 0, 0.4459, 0], ["Si", "4j", 0, 0.0544, 0.5], ["Si", "4j", 0, 0.2807, 0.5]], "relaxed_in": "r²SCAN", "starting_structure": "a calculated one from the Alexandria database"}, "ground_state": {"method": "r²SCAN", "program": "dft", "energy_above_hull_meV_per_atom": 83, "magnetic_order": "none"}, "notes_on_the_results": {"notes": ["The free electrons' plasma energy is 4.08 eV (4.6 along a, 2.7 along b and 4.7 along c). The plasmon is given for light polarised along c, where the crystal conducts best. That polarisation's ε₁ first rises through zero at 1.43 eV, but with an ε₂ of 13 that is too damped to count as a plasmon. The lowest zero that is sharp, or has little loss, is the plasmon at 18.72 eV.", "For light polarised along c, the ε₂ of the transitions between bands is already over 1 at 0.3 eV, the lowest energy that is looked at, so no onset is given. A clear window, in which it stays under 1 just above the plasmon, is looked for only where the plasmon lies under 5 eV.", "At 633 nm, depending on the polarisation, it reflects 48% along a, 44% along b and 41% along c, a contrast of 7 points.", "The absorption of a small sphere of it in water has no strong, clear peak between 0.5 and 5 eV, but rises to 43 μm² per μm³ by 5 eV. The sphere's plasmon needs ε₁ near −3.5 and a small ε₂.", "From 1.15 eV to 1.84 eV, ε₁ is negative for one polarisation and positive for another, and that is the widest of several such stretches. But to count as hyperbolic it has to be larger in size than ε₂ in both, and no such range is 0.05 eV wide. Within that stretch it comes nearest at 1.38 eV, where ε is −6.9 + 16i along a, 5.8 + 15i along b and −1.5 + 13i along c."]}, "run_times": {"this_property": ["r²SCAN single point with independent-particle optics (10 atoms, 336 k-points, 84-point k-mesh for the optics, 112 bands, k·p interpolation between the k-points): 1.7 min on 4 vCPUs (Intel Xeon)."]}}